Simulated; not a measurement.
{"title": "On HfF₄(100), AlCl(CH₃)₂ hands one CH₃ to one Hf atom, and leaves with one of the surface's halogen atoms", "sort": "barrier of a ligand exchange", "process": "A model of a step in thermal atomic layer etching. Materials and reagents are varied systematically, so this pair needn't be a known or workable etch.", "equation": "F* + AlCl(CH₃)₂ → CH₃* + AlFCl(CH₃)", "notation": "A star marks what is bound to the surface. Each gas is the one written molecule, though some would condense or form dimers, as those of Al and Ga do strongly.", "surface": "HfF₄(100). The reacting atom is one of the top Hf atoms, chosen for its low coordination. It starts with 6 F as neighbours, of which 1 F is terminal. Only paths that hand the ligand to that atom were searched.", "series": [{"series": "On fluorides and fluorinated surfaces, AlCl(CH₃)₂ hands one CH₃ to a metal atom, and leaves with one of the surface's halogen atoms", "what_changes": "the surface", "here": "HfF₄(100)"}, {"series": "On surfaces of HfF₄, AlCl(CH₃)₂ hands one CH₃ to a metal atom, and leaves with one of the surface's halogen atoms", "what_changes": "the face or the site", "here": "HfF₄(100)"}, {"series": "On HfF₄(100), a reagent hands one CH₃ to one Hf atom, and leaves with one of the surface's halogen atoms", "what_changes": "the reagent", "here": "AlCl(CH₃)₂"}, {"series": "On HfF₄(100), a compound of Al hands one CH₃ to one Hf atom, and leaves with one of the surface's halogen atoms", "what_changes": "the ligands that stay", "here": "AlCl(CH₃)₂"}, {"series": "On HfF₄(100), AlCl(CH₃)₂ hands one CH₃ after another to one Hf atom", "what_changes": "the number that the atom has already", "here": 0}], "method": {"slab": "The slab was cut from the crystal, at r²SCAN+rVV10's lattice, as a stoichiometric and nonpolar one whose ending the learned potential PET-MAD chose. Both its sides were relaxed in r²SCAN+rVV10 before its lowest atoms were held. For this record DFT relaxed all but the 54 held atoms of the slab's 160 (Hf₃₂F₁₂₈), in a periodic cell of 12.51 by 12.51 Å at 104° (1.52 nm²) that is 30 Å high.", "dft": "Plane-wave PAW DFT, with a cutoff of 570 eV (around which the plane waves fade out), the Γ point alone, Gaussian smearing of 0.02 eV and a dipole correction. Each gas is one molecule in a box, at the same cutoff. Structures were converged on r²SCAN+rVV10's own forces, to 0.03 eV/Å unless a doubt says otherwise, by our optimiser, in which a learned potential only chooses the next point. Each energy is then a single point with a search for lower electronic states, magnetic ones included. The values in HSE06-D3(BJ), rev-vdW-DF2, RPBE and ωB97M-V are such single points on r²SCAN+rVV10's structures, and not those methods' own minima or saddles. RPBE has no dispersion term, so can put a state that dispersion binds, as it does a large adsorbed molecule, far too high.", "search": "Paths were searched with the potential PET-MAD (PET-MAD-S 1.6, learned from r²SCAN without spin), with D3(BJ) added. From 30 choices of reacting atoms it relaxed 290 poses with the bonds half made, tried to climb from 56 of them to saddles, and drove the bonds from 20 other starts, and found 43 paths, repeats included. The choices were of these sorts: Al goes to a terminal F of the same Hf atom; Al goes to a terminal F that isn't bonded to that Hf atom; Al goes to a bridging F of the same Hf atom; Al goes to a bridging F that isn't bonded to that Hf atom. 4 of the lowest paths were then tried in the DFT run that gave the path that was first chosen. Each saddle has a negative curvature in DFT, and was followed down on both sides. A lower path, or another reaction altogether, may exist. Any barrier between the gas and the path's start wasn't searched for in DFT. Where a path's products lie above its saddle, it was ranked mostly by their energy in the potential. The potential also searched for deeper bound states, from about 30 starts in which the ligand had already passed. By the potential, none was deep enough for its rise to the products to exceed the path's largest.", "zero_point_terms": "They are harmonic, from the vibrations of 17 atoms at and around the reacting bonds, with all the others held.", "warnings": "The optimiser's points go through the program's interface for dynamics, which can warn of a trajectory's energy whenever the search jumps to an unrelated structure. A real change of electronic state at a given structure shows against its single point, and is then listed as a doubt."}, "known_errors": ["This sort missed our check against the temperatures at which chlorosilanes begin to exchange Cl for F on fluoride powders, which tests only an order. Over 14 cases, the path's highest point over the free reagent in r²SCAN+rVV10 put 16 of 22 like pairs (73%) in the measured order, where the mark was 75% and chance gives 50%. No other reagent or sort of surface was tested. Si(CH₃)₄, which doesn't react, lay above SiCl₄ on 5 of the 5 fluorides that have both values, where the mark was 5 of 6. No single step's measured barrier was found.", "A search with twice the effort and another seed led DFT to a highest saddle or a product over 0.1 eV lower in 8 of 28 repeated cases (by up to 1.19 eV), and to another sort of outcome in 3. On bare oxides alone, it found a lower one in 4 of 7. A finer k-mesh changed 14 cases' energies by 0.003 eV on average (0.4% of their mean size), and by at most 0.01.", "Molecules and crystals passed our check of the changes between like cases, against measured or tabulated enthalpies, which include the vibrations that these energies lack. r²SCAN+rVV10's mean errors, with their shares of the enthalpies' mean size, were 0.17 eV (5%) for 19 sublimations of halides, 0.10 eV (9%) for 13 gaseous dimers and adducts, 0.31 eV (33%) for 9 gas reactions that each exchange two to four F for Cl (half of it from InF₃ alone) and 0.33 eV (35%) for 4 reactions that form gaseous acetylacetonates. In the first two groups its values mostly lie above the enthalpies. On r²SCAN+rVV10's structures the four shares were 4, 8, 50 and 52% in HSE06-D3(BJ); 11, 10, 39 and 46% in rev-vdW-DF2; 43, 42, 41 and 53% in RPBE; 4, 5, 35 and 24% in ωB97M-V.", "Energies are electronic ones, extrapolated to no smearing, with no zero-point, thermal or entropy terms and no spin–orbit coupling. They hold for this slab and coverage, and the slab's size wasn't varied for this case."], "doubts": ["Some of these results are doubtful; see the notes after them."], "reacting_bonds": {"site_and_mechanism": "Al goes to a terminal F of the same Hf atom", "bonds_to_form": ["C167–Hf30", "Al161–F148"], "bonds_to_break": ["Al161–C167"], "bonds_free_to_break_or_stay": ["F148–Hf30"]}, "outcome": "One saddle was found on the path. The step's largest rise is from the adsorbed complex to the products apart. ", "values": [{"quantity": "barrier", "definition": "The energy of the saddle less that of the adsorbed complex. The path itself starts 0.54 eV above the latter, and no barrier between those two was calculated.", "eV": {"r²SCAN+rVV10": 0.84, "HSE06-D3(BJ)": 0.84, "rev-vdW-DF2": 0.8, "RPBE": 0.69, "ωB97M-V": 0.8}, "agreement": "The slab's 4 methods with dispersion span 0.04 eV, or 5% of r²SCAN+rVV10's value.", "zero_point_term_to_add_eV": {"r²SCAN+rVV10": -0.02}}, {"quantity": "saddle's energy from the gas", "definition": "The energy of the saddle less that of the reactants apart. It's negative where the saddle lies below the gas's level.", "eV": {"r²SCAN+rVV10": -1.01, "HSE06-D3(BJ)": -0.9, "rev-vdW-DF2": -0.66, "RPBE": 0.39, "ωB97M-V": -1.02}, "agreement": "The slab's 4 methods with dispersion agree on the sign, and span 0.36 eV, or 36% of r²SCAN+rVV10's value. RPBE, without dispersion, has the opposite sign to r²SCAN+rVV10.", "zero_point_term_to_add_eV": {"r²SCAN+rVV10": 0.05}}, {"quantity": "reverse barrier", "definition": "The energy of the saddle less that of the path's end.", "eV": {"r²SCAN+rVV10": 0.57, "HSE06-D3(BJ)": 0.56, "rev-vdW-DF2": 0.5, "RPBE": 0.48, "ωB97M-V": 0.55}, "agreement": "The slab's 4 methods with dispersion span 0.07 eV, or 12% of r²SCAN+rVV10's value.", "zero_point_term_to_add_eV": {"r²SCAN+rVV10": -0.01}}, {"quantity": "largest rise", "definition": "Each method's own largest rise from one state to a later one, between the reactants and the products, among the states that it calculated. In r²SCAN+rVV10 it's from the adsorbed complex to the products apart.", "eV": {"r²SCAN+rVV10": 2.19, "HSE06-D3(BJ)": 2.06, "rev-vdW-DF2": 1.82, "RPBE": 0.79, "ωB97M-V": 2.12}, "agreement": "The slab's 4 methods with dispersion span 0.37 eV, or 17% of r²SCAN+rVV10's value.", "zero_point_term_to_add_eV": {"r²SCAN+rVV10": -0.09}}, {"quantity": "adsorption energy", "definition": "The energy of the adsorbed complex less that of the reactants apart. It's negative where the gas binds. That state is a chemically bound adduct, with Al161–F142 formed. Only places near the reacting sites were searched.", "eV": {"r²SCAN+rVV10": -1.85, "HSE06-D3(BJ)": -1.74, "rev-vdW-DF2": -1.45, "RPBE": -0.3, "ωB97M-V": -1.82}, "agreement": "The slab's 4 methods with dispersion agree on the sign, and span 0.40 eV, or 22% of r²SCAN+rVV10's value. RPBE, without dispersion, has the same sign as r²SCAN+rVV10.", "zero_point_term_to_add_eV": {"r²SCAN+rVV10": 0.06}}, {"quantity": "reaction energy", "definition": "The energy of the products apart less that of the reactants apart. It's negative where the step releases energy. The surface after was relaxed from this path's end, and may not be in its lowest form.", "eV": {"r²SCAN+rVV10": 0.34, "HSE06-D3(BJ)": 0.31, "rev-vdW-DF2": 0.37, "RPBE": 0.49, "ωB97M-V": 0.31}, "agreement": "The slab's 4 methods with dispersion agree on the sign, and span 0.06 eV, or 18% of r²SCAN+rVV10's value. RPBE, without dispersion, has the same sign as r²SCAN+rVV10.", "zero_point_term_to_add_eV": {"r²SCAN+rVV10": -0.02}}, {"quantity": "reaction energy before anything leaves", "definition": "The energy of the path's end less that of the reactants apart.", "eV": {"r²SCAN+rVV10": -1.58, "HSE06-D3(BJ)": -1.46, "rev-vdW-DF2": -1.15, "RPBE": -0.08, "ωB97M-V": -1.57}, "agreement": "The slab's 4 methods with dispersion agree on the sign, and span 0.43 eV, or 27% of r²SCAN+rVV10's value. RPBE, without dispersion, has the same sign as r²SCAN+rVV10.", "zero_point_term_to_add_eV": {"r²SCAN+rVV10": 0.06}}, {"quantity": "desorption energy of what leaves", "definition": "The energy of the products apart less that of the path's end. It includes the surface's relaxation afterwards, and no barrier to it was searched for.", "eV": {"r²SCAN+rVV10": 1.92, "HSE06-D3(BJ)": 1.77, "rev-vdW-DF2": 1.52, "RPBE": 0.57, "ωB97M-V": 1.87}, "agreement": "The slab's 4 methods with dispersion agree on the sign, and span 0.40 eV, or 21% of r²SCAN+rVV10's value. RPBE, without dispersion, has the same sign as r²SCAN+rVV10.", "zero_point_term_to_add_eV": {"r²SCAN+rVV10": -0.08}}], "rate_constants": {"about": "log₁₀ of rates in s⁻¹ over one saddle at one site, by harmonic transition-state theory. Each takes its method's energies, and r²SCAN+rVV10's quantum vibrations of the atoms that the zero-point terms cover, with those under 50 cm⁻¹ raised to that. The spread is that of the methods with dispersion. It isn't the whole error, since tunnelling, other paths, anharmonic motion and the other atoms' entropy are left out. None is given where a barrier is too low for the theory, or from a molecule that the method binds by under 3kT. They haven't been checked against measurements, and aren't rates of growth or etching.", "tables": [{"of": "From the gas over the saddle. It's for a free site and an ideal gas at 1 Torr, and holds while adsorbed molecules mostly desorb again. None is given where they would mostly fill the site. The products lie above this saddle, so the whole step can be far slower.", "rates": [{"celsius": 250, "log10_per_second": {"r²SCAN+rVV10": null, "HSE06-D3(BJ)": null, "rev-vdW-DF2": 4.5, "RPBE": -5.6, "ωB97M-V": null}}, {"celsius": 350, "log10_per_second": {"r²SCAN+rVV10": null, "HSE06-D3(BJ)": null, "rev-vdW-DF2": 3.6, "RPBE": -4.9, "ωB97M-V": null}}]}, {"of": "From the adsorbed complex over the saddle. The molecule can desorb instead, so this doesn't rank gases by how readily they react. The products lie above this saddle, so the whole step can be far slower.", "rates": [{"celsius": 150, "log10_per_second": {"r²SCAN+rVV10": 2.5, "HSE06-D3(BJ)": 2.5, "rev-vdW-DF2": 3.0, "RPBE": 4.3, "ωB97M-V": 3.1}, "spread_in_decades": 0.6}, {"celsius": 250, "log10_per_second": {"r²SCAN+rVV10": 4.4, "HSE06-D3(BJ)": 4.4, "rev-vdW-DF2": 4.8, "RPBE": 5.8, "ωB97M-V": 4.8}, "spread_in_decades": 0.4}, {"celsius": 350, "log10_per_second": {"r²SCAN+rVV10": 5.6, "HSE06-D3(BJ)": 5.7, "rev-vdW-DF2": 6.0, "RPBE": 6.9, "ωB97M-V": 6.0}, "spread_in_decades": 0.4}]}, {"of": "Backwards from the path's end over the saddle. The molecule can desorb instead, so this doesn't rank gases by how readily they react.", "rates": [{"celsius": 150, "log10_per_second": {"r²SCAN+rVV10": 6.0, "HSE06-D3(BJ)": 6.2, "rev-vdW-DF2": 6.9, "RPBE": 7.2, "ωB97M-V": 6.4}, "spread_in_decades": 0.9}, {"celsius": 250, "log10_per_second": {"r²SCAN+rVV10": 7.3, "HSE06-D3(BJ)": 7.4, "rev-vdW-DF2": 8.0, "RPBE": 8.3, "ωB97M-V": 7.6}, "spread_in_decades": 0.7}, {"celsius": 350, "log10_per_second": {"r²SCAN+rVV10": 8.2, "HSE06-D3(BJ)": 8.3, "rev-vdW-DF2": 8.8, "RPBE": 9.0, "ωB97M-V": 8.4}, "spread_in_decades": 0.6}]}]}, "notes": ["The bond Al161–F148 is already made at the path's start, so the reagent is chemically bound there, and any barrier to that bond's forming is unknown."], "states": {"about": "All of these are r²SCAN+rVV10's, unless a key names another method. An atom's number is its place in the cell, and a bonded neighbour is any atom within about 1.3 times the sum of the covalent radii, which at a saddle can be a mere contact. Energies count from the surface before the step, with any arriving gas far away. An imaginary wavenumber is from DFT's curvature along a direction that the optimiser's model gave, so its size is a lower limit. Stiff vibrations are the harmonic ones above 1300 cm⁻¹, of the atoms around the reacting bonds alone. A slab's gap and edges are those of the whole thin slab at its k-points, surface states and underside included, so they aren't the material's own. Where a molecule has no bound empty level, its LUMO is a state of its box. The dipole is the whole cell's, and is positive where its positive end is on top.", "in_order": [{"state": "the surface before the step", "is": "a minimum", "lengths_Å": {"F148–Hf30": 1.87}, "bonded_neighbours_Å": {"Hf30": "F148 1.87, F128 2.01, F134 2.02, F117 2.02, F139 2.04, F109 2.11", "F148": "Hf30 1.87"}, "bader_charges_e": {"Hf30": 2.91, "F148": -0.66}, "gap_eV": {"r²SCAN+rVV10": 6.04, "HSE06-D3(BJ)": 7.61}, "band_edges_from_the_vacuum_eV": {"r²SCAN+rVV10": {"highest_filled": -10.82, "lowest_empty": -4.78}, "HSE06-D3(BJ)": {"highest_filled": -11.98, "lowest_empty": -4.38}}, "dipole_e_Å": 0.0}, {"state": "the arriving gas", "is": "a molecule of AlC₂H₆Cl", "lengths_Å": {"Al161–C167": 1.94}, "bonded_neighbours_Å": {"Al161": "C167 1.94, C163 1.94, Cl162 2.11", "C167": "H168 1.09, H169 1.09, H170 1.09, Al161 1.94"}, "bader_charges_e": {"Al161": 2.36, "C167": -0.77}, "homo_lumo_gap_eV": {"r²SCAN+rVV10": 5.82, "HSE06-D3(BJ)": 6.49}}, {"state": "the adsorbed complex", "is": "a minimum off the path, the lowest that was found with the gas whole, which may lie at another site", "energy_eV": -1.85, "lengths_Å": {"Al161–C167": 1.93, "Al161–F142": 1.84, "Cl162–Hf25": 2.52}, "bonded_neighbours_Å": {"Hf25": "F143 1.88, F116 2.05, F119 2.07, F133 2.08, F110 2.11, F124 2.16, Cl162 2.52", "F142": "Al161 1.84, Hf21 2.08", "Al161": "F142 1.84, C167 1.93, C163 1.93, Cl162 2.35", "Cl162": "Al161 2.35, Hf25 2.52", "C167": "H168 1.09, H169 1.09, H170 1.09, Al161 1.93"}, "bader_charges_e": {"Hf25": 2.87, "F142": -0.84, "Al161": 2.42, "Cl162": -0.74, "C167": -0.77, "sum over the atoms from the gas": 0.2}, "gap_eV": {"r²SCAN+rVV10": 2.71, "HSE06-D3(BJ)": 3.77}, "dipole_e_Å": 0.25, "other_bonds_since_the_reactants": "Hf25–Cl162 and F142–Al161 formed"}, {"state": "the path's start", "is": "a minimum", "energy_eV": -1.31, "lengths_Å": {"C167–Hf30": 2.38, "Al161–F148": 1.81, "Al161–C167": 2.12, "F148–Hf30": 2.07}}, {"state": "the saddle", "is": "a saddle", "energy_eV": -1.01, "lengths_Å": {"C167–Hf30": 2.25, "Al161–F148": 1.75, "Al161–C167": 2.64, "F148–Hf30": 2.16}, "angles_deg": {"Al161–C167–Hf30": 88, "F148–Hf30–C167": 76, "C167–Al161–F148": 74, "Hf30–F148–Al161": 121}, "imaginary_wavenumber_per_cm": 118, "bonded_neighbours_Å": {"Hf30": "F134 2.03, F117 2.04, F128 2.05, F139 2.11, F109 2.12, F148 2.16, C167 2.25", "F148": "Al161 1.75, Hf30 2.16", "Al161": "F148 1.75, C163 1.91, Cl162 2.08", "C167": "H170 1.09, H169 1.10, H168 1.11, Hf30 2.25"}, "bader_charges_e": {"Hf30": 2.82, "F148": -0.86, "Al161": 2.45, "C167": -0.57}, "gap_eV": {"r²SCAN+rVV10": 3.73, "HSE06-D3(BJ)": 4.8}, "dipole_e_Å": 0.38}, {"state": "the path's end", "is": "a minimum", "energy_eV": -1.58, "lengths_Å": {"C167–Hf30": 2.18, "Al161–F148": 1.79, "Al161–C167": 3.7, "F148–Hf30": 2.14}, "bonded_neighbours_Å": {"Hf30": "F117 2.06, F134 2.06, F128 2.07, F109 2.14, F148 2.14, F139 2.16, C167 2.18", "F148": "Al161 1.79, Hf30 2.14", "Al161": "F148 1.79, F150 1.84, C163 1.92, Cl162 2.09", "C167": "H168 1.09, H170 1.10, H169 1.10, Hf30 2.18"}, "bader_charges_e": {"Hf30": 2.79, "F148": -0.85, "Al161": 2.49, "C167": -0.51}, "gap_eV": {"r²SCAN+rVV10": 3.01, "HSE06-D3(BJ)": 4.09}, "dipole_e_Å": 0.06, "other_bonds_since_the_reactants": "F150–Al161 formed"}, {"state": "the surface after the step", "is": "a minimum", "lengths_Å": {"C167–Hf30": 2.16}, "stiff_vibrations_per_cm": [1395, 1403, 2983, 3057, 3082], "bonded_neighbours_Å": {"Hf30": "F128 2.01, F134 2.01, F117 2.03, F139 2.04, F109 2.16, C167 2.16", "C167": "H169 1.09, H170 1.10, H168 1.10, Hf30 2.16"}, "bader_charges_e": {"Hf30": 2.78, "C167": -0.58}, "gap_eV": {"r²SCAN+rVV10": 3.43, "HSE06-D3(BJ)": 4.53}, "band_edges_from_the_vacuum_eV": {"r²SCAN+rVV10": {"highest_filled": -7.99, "lowest_empty": -4.56}, "HSE06-D3(BJ)": {"highest_filled": -8.68, "lowest_empty": -4.15}}, "dipole_e_Å": 0.18}, {"state": "the leaving gas", "is": "a molecule of AlCH₃ClF", "lengths_Å": {"Al161–F148": 1.64}, "stiff_vibrations_per_cm": [1442, 1444, 3030, 3101, 3125], "bonded_neighbours_Å": {"F148": "Al161 1.64", "Al161": "F148 1.64, C163 1.92, Cl162 2.09"}, "bader_charges_e": {"F148": -0.89, "Al161": 2.44}, "homo_lumo_gap_eV": {"r²SCAN+rVV10": 6.88, "HSE06-D3(BJ)": 7.4}}]}, "structures": {"about": "Positions in Å of the reacting groups and the atoms that hold them, with the vacuum along +z. The minima and saddles are r²SCAN+rVV10's. The slab is periodic in its plane, so two bonded atoms may be printed a cell apart.", "the path's start": "Hf30 4.22 6.53 17.85; F109 5.42 5.94 16.30; F117 3.90 4.52 18.11; F128 5.81 7.78 18.06; F134 3.57 8.32 17.14; F139 2.84 6.06 16.37; F148 2.50 6.79 18.98; F150 -0.95 8.24 18.84; Al161 3.10 6.53 20.67; Cl162 2.26 4.73 21.36; C163 3.08 8.17 21.67; H164 3.54 8.99 21.12; H165 2.06 8.46 21.91; H166 3.61 8.06 22.62; C167 5.09 6.15 20.04; H168 4.98 5.40 20.84; H169 5.77 5.57 19.39; H170 5.69 6.97 20.42", "the saddle": "Hf30 4.14 6.54 17.90; F109 5.48 5.91 16.38; F117 3.88 4.53 18.13; F128 5.90 7.56 18.23; F134 3.68 8.38 17.18; F139 2.88 6.08 16.27; F148 2.10 6.85 18.55; F150 -0.55 7.92 18.86; Al161 1.70 6.99 20.24; Cl162 0.72 5.30 20.94; C163 1.84 8.61 21.25; H164 2.73 9.19 21.04; H165 0.98 9.25 21.05; H166 1.82 8.36 22.31; C167 4.29 6.46 20.14; H168 3.58 5.90 20.78; H169 5.19 5.84 20.24; H170 4.53 7.41 20.62", "the path's end": "Hf30 4.16 6.54 17.96; F109 5.49 5.94 16.40; F117 3.92 4.50 18.08; F128 5.86 7.71 18.12; F134 3.60 8.36 17.17; F139 2.82 6.02 16.34; F148 2.20 6.87 18.74; F150 -0.39 7.64 18.87; Al161 0.98 7.20 20.01; Cl162 0.42 5.37 20.85; C163 1.34 8.73 21.13; H164 2.40 8.80 21.39; H165 1.07 9.68 20.67; H166 0.79 8.62 22.06; C167 4.57 6.33 20.08; H168 3.87 5.69 20.62; H169 5.58 5.91 20.22; H170 4.59 7.32 20.57"}, "notes_on_the_results": {"doubts": ["The path's start lies 0.54 eV above the adsorbed complex. No path up to it was converged, so a higher saddle may lie there.", "In the adsorbed complex, from which the barrier counts, the gas is bonded to Hf25 and F142 and not to the reacting site. In r²SCAN+rVV10 0.54 eV of that value is its move from there to the path's start."]}, "run_times": ["search for a molecule's low forms with the learned potential OrbMol-v2, 2 runs (7 to 10 atoms): 16 to 21 s each on 8 vCPUs (AMD EPYC).", "search for the step's paths with the learned potential PET-MAD and D3(BJ) (170 atoms): 13,630 s on 16 vCPUs (AMD EPYC).", "r²SCAN+rVV10 relaxation, with the learned potential PET-MAD choosing the steps, 12 runs (160 to 170 atoms): 63 to 328 s each on 16 vCPUs (AMD EPYC, AMD EPYC 9755).", "r²SCAN+rVV10 single point, with a search for lower electronic states, 18 runs (160 to 170 atoms): 126 to 478 s each on 16 vCPUs (AMD EPYC, AMD EPYC 9755, Intel Xeon).", "r²SCAN+rVV10 relaxation of a molecule in the DFT code, with the learned potential PET-MAD choosing the steps, 3 runs (7 to 10 atoms): 19 to 41 s each on 8 vCPUs (AMD EPYC).", "r²SCAN+rVV10 single point of a molecule in the DFT code, with a search for lower electronic states, 5 runs (7 to 10 atoms): 25 to 56 s each on 8 vCPUs (AMD EPYC, Intel Xeon).", "r²SCAN+rVV10 search for saddles and their ends in the DFT code, with the learned potential PET-MAD choosing the steps (170 atoms): 3,632 s on 16 vCPUs (AMD EPYC).", "rev-vdW-DF2 single point of a molecule in the DFT code, with a search for lower electronic states, 4 runs (7 to 10 atoms): 18 to 37 s each on 8 vCPUs (AMD EPYC, Intel Xeon).", "RPBE single point of a molecule in the DFT code, with a search for lower electronic states, 4 runs (7 to 10 atoms): 11 to 24 s each on 8 vCPUs (AMD EPYC).", "HSE06-D3(BJ) single point of a molecule in the DFT code, with a search for lower electronic states, 4 runs (7 to 10 atoms): 25 to 42 s each on 8 vCPUs (AMD EPYC).", "ωB97M-V single point of a molecule in the DFT code, with a search for lower electronic states, 2 runs (7 to 10 atoms): 50 to 55 s each on 8 vCPUs (AMD EPYC).", "rev-vdW-DF2 single point, with a search for lower electronic states, 4 runs (160 to 170 atoms): 76 to 287 s each on 16 vCPUs (AMD EPYC, AMD EPYC 9755, Intel Xeon).", "RPBE single point, with a search for lower electronic states, 4 runs (160 to 170 atoms): 57 to 232 s each on 16 vCPUs (AMD EPYC, AMD EPYC 9755).", "HSE06-D3(BJ) single point, with a search for lower electronic states, 2 runs (160 to 170 atoms): 26 to 27 s each on one H100.", "ωB97M-V single point, with a search for lower electronic states, 3 runs (160 to 163 atoms): 65 to 97 s each on one H200.", "rev-vdW-DF2 single points on 5 structures in the DFT code, with a search for lower electronic states (170 atoms): 481 s on 16 vCPUs (AMD EPYC).", "RPBE single points on 5 structures in the DFT code, with a search for lower electronic states (170 atoms): 1,031 s on 16 vCPUs (Intel Xeon).", "HSE06-D3(BJ) single points on 5 structures in the DFT code, with a search for lower electronic states (170 atoms): 119 s on one H200.", "ωB97M-V single points on 5 structures in the DFT code, with a search for lower electronic states (170 atoms): 350 s on one H200.", "r²SCAN+rVV10 force constants by finite differences in the DFT code, 7 runs (160 to 170 atoms): 487 to 3,876 s each on 16 vCPUs (AMD EPYC, AMD EPYC 9755, Intel Xeon).", "r²SCAN+rVV10 force constants by finite differences in the DFT code, 2 runs (7 to 10 atoms): 137 to 241 s each on 8 vCPUs (AMD EPYC).", "search for bound states with the learned potential PET-MAD and D3(BJ) (170 atoms): 481 s on 16 vCPUs (AMD EPYC).", "r²SCAN+rVV10 search for a saddle and its ends in the DFT code, with the learned potential PET-MAD choosing the steps (170 atoms): 1,620 s on 16 vCPUs (AMD EPYC 9755).", "ωB97M-V single point, with a search for lower electronic states (170 atoms): 75 s on one H100.", "HSE06-D3(BJ) single point, with a search for lower electronic states, 2 runs (160 to 163 atoms): 25 to 29 s each on one H200.", "search for low forms with the learned potential PET-MAD and D3(BJ) (163 atoms): 2,060 s on 16 vCPUs (AMD EPYC).", "r²SCAN+rVV10 relaxation of a molecule in the DFT code, with the learned potential OrbMol-v2 choosing the steps, 2 runs (7 to 10 atoms): 19 to 20 s each on 16 vCPUs (AMD EPYC).", "a run of the DFT code that needed more memory, 2 runs (7 to 10 atoms): 33 to 47 s each on 8 vCPUs (AMD EPYC).", "ωB97M-V single point of a molecule in the DFT code, with a search for lower electronic states, 2 runs (7 to 10 atoms): 16 to 17 s each on one H200."]}